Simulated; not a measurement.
{"formula": "La2ZnO4", "space_group": "Pnma", "property": "Seebeck coefficient against doping and temperature", "of": {"carriers": "electrons"}, "method": {"name": "Boltzmann equation at a constant relaxation time, on HSE06's bands with spin–orbit coupling, as our own script fitted them to its levels and r²SCAN's", "program": "The DFT code and BoltzTraP2 26.3.1", "known_error": "In our only tests with gaps over 1 eV in r²SCAN, on three oxides and TiCoSb, whose gaps reach 2.2 eV, it fell short of all 14 measured coefficients, typically by a third. Our checks add no k-points between the lines that a note describes, so a value can occasionally be off by several times what they show, above all where many bands cross near an edge, as in a supercell."}, "notes": ["Each mass is that of one parabolic band with as many electrons and the same conductivity or Seebeck coefficient.", "The values without an axis are for grains of all orientations side by side.", "While one sign of carrier conducts, the coefficient depends on how the relaxation time changes with energy, and not on its length. The second set of values has scattering in proportion to the density of states, which in doped crystals missed measurements by more, nearly always falling short, and sometimes had the wrong sign.", "The highest power factor is sought among the dopings of 10¹⁷ to 10²¹ per cm³ that give the coefficient the carriers' own sign, and leave the Fermi level within 0.5 eV of the gap.", "Doping only moves the Fermi level in the static crystal's bands, which is crude at 10²¹ per cm³. Phonon drag and polarons are left out, and whether the crystal can be so doped or so heated isn't calculated.", "The remaining notes are on the crystal's structure and ground state.", "The gap in r²SCAN is typically 20 to 30% too narrow, by our tests."], "values": {"net_doping_per_cm3": [1e+18, 1e+19, 1e+20, 1e+21], "seebeck_coefficient_microvolt_per_K": {"300 K": [-422, -230, -79, null], "600 K": [-514, -318, -141, -28], "900 K": [-568, -371, -184, -42]}, "seebeck_coefficient_with_scattering_by_density_of_states_microvolt_per_K": {"300 K": [-375, -186, -49, null], "600 K": [-462, -267, -97, null], "900 K": [-513, -316, -133, 11]}, "seebeck_coefficient_by_axis_microvolt_per_K": {"a": {"300 K": [-423, -231, -80, null], "600 K": [-515, -319, -141, null], "900 K": [-569, -372, -185, null]}, "b": {"300 K": [-422, -230, -77, null], "600 K": [-512, -316, -138, -29], "900 K": [-565, -368, -181, -43]}, "c": {"300 K": [-421, -229, -81, null], "600 K": [-516, -320, -145, -23], "900 K": [-570, -373, -186, -37]}}, "conductivity_over_relaxation_time_1e18_per_ohm_m_s": {"300 K": [0.047, 0.47, 4.4, null], "600 K": [0.045, 0.44, 4.2, null], "900 K": [0.042, 0.42, 4.0, 26]}, "conductivity_over_relaxation_time_by_axis_1e18_per_ohm_m_s": {"a": {"300 K": [0.045, 0.45, 4.2, null], "600 K": [0.043, 0.43, 4.1, null], "900 K": [0.04, 0.4, 3.9, null]}, "b": {"300 K": [0.05, 0.5, 4.6, null], "600 K": [0.047, 0.47, 4.4, 28], "900 K": [0.043, 0.43, 4.1, 26]}, "c": {"300 K": [0.047, 0.47, 4.3, null], "600 K": [0.044, 0.44, 4.2, 26], "900 K": [0.042, 0.42, 4.0, 25]}}, "fermi_level_above_the_conduction_band_bottom_eV": {"300 K": [-0.06, 0.0, 0.12, null], "600 K": [-0.18, -0.06, 0.11, 0.49], "900 K": [-0.32, -0.14, 0.07, 0.47]}, "conductivity_mass_in_electron_masses": {"300 K": [0.59, 0.6, 0.64, null], "600 K": [0.63, 0.63, 0.67, null], "900 K": [0.67, 0.68, 0.7, 1.1]}, "seebeck_mass_in_electron_masses": {"300 K": [0.57, 0.58, 0.59, null], "600 K": [0.59, 0.59, 0.6, 0.47], "900 K": [0.59, 0.6, 0.6, 0.47]}, "highest_power_factor_over_relaxation_time_1e10_W_per_m_K2_s": {"300 K": 3.1, "600 K": null, "900 K": 14}, "doping_at_that_power_factor_per_cm3": {"300 K": 4e+19, "600 K": null, "900 K": 2e+20}, "seebeck_coefficient_at_that_power_factor_microvolt_per_K": {"300 K": -134, "600 K": null, "900 K": -151}, "gap_of_these_bands_eV": 4.36}, "structure": {"cell": {"a": 11.389, "b": 3.835, "c": 11.044}, "sites": [["La", "4c", 0.0972, 0.25, 0.1935], ["La", "4c", 0.113, 0.25, 0.5931], ["Zn", "4c", 0.1896, 0.25, 0.8838], ["O", "4c", 0.0177, 0.25, 0.3932], ["O", "4c", 0.0339, 0.25, 0.8268], ["O", "4c", 0.2535, 0.25, 0.0368], ["O", "4c", 0.2799, 0.25, 0.7403]], "relaxed_in": "r²SCAN", "starting_structure": "a calculated one from the Materials Project"}, "ground_state": {"method": "r²SCAN", "program": "dft", "energy_above_hull_meV_per_atom": 37, "magnetic_order": "none"}, "notes_on_the_results": {"notes": ["The bands are r²SCAN's, corrected by a fit to HSE06's own levels at 38 k-points. Near the edges the fit misses a point that is left out of it by about 5 meV, on average.", "The bands have a gap of 4.36 eV, against a gap of 3.29 eV in r²SCAN with spin–orbit coupling. HSE06 places f bands only roughly, so these results would be unreliable if the narrow f bands of La lay near a band edge, which this calculation doesn't tell.", "Within 0.3 eV of their bottom, the conduction bands have minima at Γ (one valley).", "The sums count the calculated bands' states within 1.2 eV of the band edges, with BoltzTraP2's limit on the Fermi function's argument (fd._FD_XMAX) set to 60. For the second set, our script finds the mean squared velocity at each energy in bins of 0.005 meV, on up to eight randomly shifted k-meshes.", "BoltzTraP2 interpolated the bands from 244 k-points that symmetry leaves distinct, and misses further points near the edges by about 2 meV. The crystal's lattice planes lie up to 11.4 Å apart, so each k-point near a band edge was put on a line of 12 across the zone, at right angles to those planes. As a check, the sums were repeated with lines of half as many, and with a Fourier series that is smoother from one line to the next, each time with other random shifts. That changes the given tables of Seebeck coefficients and conductivities by 5% or less, with a coefficient's size taken as at least 86 μV/K and at most 500. Any that it changes by over 5%, or doesn't give, is null, as is an axis's coefficient wherever its conductivity is. So is any mass or power factor that rests on one, or itself changes by over 10%, or whose best doping isn't settled.", "A Seebeck coefficient is also null where the Fermi level would lie over 0.5 eV beyond the gap, which wasn't calculated."]}, "run_times": {"this_property": ["r²SCAN+SOC single point with band energies, 6 runs (28 atoms, 20 k-points): from 27 s (bands at 8 k-points) to 82 s (bands at 46 k-points) on 16 vCPUs (AMD EPYC), summing to 5.1 min.", "Gaussian-process model of a hybrid's correction to the bands, 3 runs: 1 to 2 s each on 4 vCPUs (AMD EPYC), summing to 4 s.", "HSE06+SOC single point with band energies, 5 runs (28 atoms, 12 k-points, bands at 6 k-points, light settings): 1.9 to 2.1 min each on 32 vCPUs (AMD EPYC), summing to 10 min.", "r²SCAN+SOC single point with band energies, 3 runs (28 atoms, 20 k-points): from 73 s (bands at 50 k-points) to 3.4 min (bands at 51 k-points) on 16 vCPUs (Intel Xeon), summing to 6.2 min.", "BoltzTraP2, band interpolation and Boltzmann transport, 3 runs (28 atoms, 28 bands): from 18 s (136 irreducible k-points) to 22 s (244 irreducible k-points) on 4 vCPUs (Intel Xeon), summing to 60 s.", "BoltzTraP2, band interpolation and search for valleys (28 atoms, 28 bands, 98 irreducible k-points): 2 s on 4 vCPUs (Intel Xeon).", "Together these used 8.5 vCPU-hours."]}}